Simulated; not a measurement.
{"formula": "BaCuBr4", "space_group": "I-4m2", "property": "magnetic ground state among collinear orders", "method": {"name": "r²SCAN+rVV10", "program": "dft", "known_error": "On insulators without a U in our tests, it told rightly whether a magnet has a net moment or is an antiferromagnet in 124 of 135, missed measured ordered moments by 0.4 μB on average, and gave an order to 9 of 22 that really have none. Its competing phases and elements may have used any of our builds. Put on one zero, their energies agreed within 0.13 meV per atom in nine of ten, but about one magnetic run in fifty ended in another state."}, "notes": ["The moments are spins alone, and a site's is that within a sphere whose radius is about 0.4 of its atom's shortest bond.", "Without a U, the gap in r²SCAN+rVV10 of a compound with moments on an open d shell can be several times too narrow."], "caution": "Some of these results are doubtful; see the notes after them.", "structure": {"cell": {"a": 7.373, "c": 7.938}, "sites": [["Ba", "2a", 0, 0, 0], ["Cu", "2c", 0, 0.5, 0.25], ["Br", "8h", 0.2324, 0.7324, 0.25]], "relaxed_in": "r²SCAN+rVV10", "starting_structure": "a calculated one from the Alexandria database"}, "values": {"magnetic_order": "antiferromagnetic", "kind_of_order_is_decided_in_this_method": true, "net_moment_μB_per_formula_unit": 0.0, "site_moments_μB": {"Cu": [0.46, -0.46], "Br": [0.08, -0.08]}, "list_of_orders": [{"order": "the ground state's order (spins opposed in half of the Cu–Cu pairs at 6.56 Å and all at 7.41 Å)", "energy_meV_per_magnetic_atom": -26}, {"order": "spins opposed in half of the Cu–Cu pairs at 6.56 Å and half at 7.41 Å", "energy_meV_per_magnetic_atom": -13.7}, {"order": "parallel spins", "energy_meV_per_magnetic_atom": 0}, {"order": "spins opposed in all of the Cu–Cu pairs at 6.56 Å and none at 7.41 Å", "energy_meV_per_magnetic_atom": 0.0}]}, "ground_state": {"method": "r²SCAN+rVV10", "program": "dft", "energy_above_hull_meV_per_atom": 124}, "notes_on_the_results": {"notes": ["By their coarse meshes of k-points, the list's energies can be several meV off.", "Spins are opposed in half of the Cu–Cu pairs at 6.55 Å and in all at 7.37 Å. The spins form alternating (110) layers, 5.2 Å apart. With its spins parallel, the net moment is 1.00 μB per formula unit, which counts the spin outside the spheres too.", "This is the lowest state found from five collinear starts. The list's distances and energies, per Cu, are from rougher runs with fewer k-points, on the structure relaxed from parallel spins. With the two compared states relaxed and with the full k-points, this state lies 27 meV per Cu below parallel spins. The list leaves out the state without moments, which lies at +150."]}}